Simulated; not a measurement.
{"series": "Core levels after adsorption of compounds of C on bare monoclinic HfO₂(-111)", "what_changes": "the ligands", "about": "These values are gathered from the members' own records, and the series may have further members that aren't given here. A pair of members is compared in the methods that have both. The methods disagree on it if two put it in opposite orders, each by more than any stated margin, and it's otherwise too close to tell if one is within that margin. Signs are counted likewise. A percentage is null where the mean size is within the margin. Agreement between methods doesn't show that they're right.", "quantities": [{"quantity": "F 1s binding energy from the clean face's vacuum level, in eV", "methods_and_checks": ["Plane-wave PAW DFT in VASP 6.6.1, as the difference of total energies with and without a core hole, corrected on a surface for the hole's periodic images. Each functional takes the same structure, which r²SCAN+rVV10 in our DFT code relaxed, mostly from a learned potential's proposal. Each element's binding energies are tied to one measured line, so the functionals' agreement on their size shows little, and it's their changes between members that test them. The runs have a frozen core, and on our test molecules r²SCAN's 2p shifts of Al, Si, P and S were on average 6 to 7% larger than all-electron PySCF's, by up to 0.6 eV, and some metals' were off by as large a share or more. A small shift whose initial- and final-state parts nearly cancel can be off by a larger one. A member with unlike atoms of an element gives the sort that its note names. Unless the quantity names an element, that atom can be of another element from one member to the next, as the one that binds comes first. Outside metals each face has its own zero, its vacuum level, so a change of binding energy between faces includes that of their potentials, and spectra wouldn't show it as it stands. Members can differ in their site and coverage, and their own records have the known errors."], "members": [{"member": "CHF3", "note": "1s of F in CHF3, bonded to C, and to Hf of the surface; its sort is unchecked against measurements", "r²SCAN": 693.83, "HSE06": 693.83, "PBEsol": 693.73}, {"member": "CF4", "note": "1s of F in CF4, bonded to C, and to Hf of the surface; its sort is unchecked against measurements", "r²SCAN": 694.86, "HSE06": 694.88, "PBEsol": 694.7}], "agreement": {"margin": 0.1, "all methods": {"on_each_member's_sign": {"agree": 2, "disagree": 0}, "on_each_pair's_order": {"agree": 1, "disagree": 0}}, "HSE06 against r²SCAN": {"on_each_member's_sign": {"agree": 2, "disagree": 0}, "on_each_pair's_order": {"agree": 1, "disagree": 0}, "mean_difference": 0.01, "mean_absolute_difference_as_percent_of_the_mean_size": 0.0, "mean_absolute_difference_in_changes_between_members_as_percent_of_their_mean_size": 1.9}, "PBEsol against r²SCAN": {"on_each_member's_sign": {"agree": 2, "disagree": 0}, "on_each_pair's_order": {"agree": 1, "disagree": 0}, "mean_difference": -0.13, "mean_absolute_difference_as_percent_of_the_mean_size": 0.0, "mean_absolute_difference_in_changes_between_members_as_percent_of_their_mean_size": 5.8}}}, {"quantity": "shift of the named atom's line from the free molecule's, in eV", "methods_and_checks": ["Plane-wave PAW DFT in VASP 6.6.1, as the difference of total energies with and without a core hole, corrected on a surface for the hole's periodic images. Each functional takes the same structure, which r²SCAN+rVV10 in our DFT code relaxed, mostly from a learned potential's proposal. Each element's binding energies are tied to one measured line, so the functionals' agreement on their size shows little, and it's their changes between members that test them. The runs have a frozen core, and on our test molecules r²SCAN's 2p shifts of Al, Si, P and S were on average 6 to 7% larger than all-electron PySCF's, by up to 0.6 eV, and some metals' were off by as large a share or more. A small shift whose initial- and final-state parts nearly cancel can be off by a larger one. A member with unlike atoms of an element gives the sort that its note names. Unless the quantity names an element, that atom can be of another element from one member to the next, as the one that binds comes first. Outside metals each face has its own zero, its vacuum level, so a change of binding energy between faces includes that of their potentials, and spectra wouldn't show it as it stands. Members can differ in their site and coverage, and their own records have the known errors."], "members": [{"member": "CHF3", "note": "1s of F in CHF3, bonded to C, and to Hf of the surface; counted from free CHF3's F bonded to C; its sort is unchecked against measurements", "r²SCAN": -0.72, "HSE06": -0.74, "PBEsol": -0.82}, {"member": "CF4", "note": "1s of F in CF4, bonded to C, and to Hf of the surface; counted from free CF4's F bonded to C; its sort is unchecked against measurements", "r²SCAN": -0.53, "HSE06": -0.54, "PBEsol": -0.63}], "agreement": {"margin": 0.1, "all methods": {"on_each_member's_sign": {"agree": 2, "disagree": 0}, "on_each_pair's_order": {"agree": 1, "disagree": 0}}, "HSE06 against r²SCAN": {"on_each_member's_sign": {"agree": 2, "disagree": 0}, "on_each_pair's_order": {"agree": 1, "disagree": 0}, "mean_difference": -0.015, "mean_absolute_difference_as_percent_of_the_mean_size": 2.4, "mean_absolute_difference_in_changes_between_members_as_percent_of_their_mean_size": 5.3}, "PBEsol against r²SCAN": {"on_each_member's_sign": {"agree": 2, "disagree": 0}, "on_each_pair's_order": {"agree": 1, "disagree": 0}, "mean_difference": -0.1, "mean_absolute_difference_as_percent_of_the_mean_size": 16.0, "mean_absolute_difference_in_changes_between_members_as_percent_of_their_mean_size": 0.0}}}, {"quantity": "C 1s binding energy from the clean face's vacuum level, in eV", "methods_and_checks": ["Plane-wave PAW DFT in VASP 6.6.1, as the difference of total energies with and without a core hole, corrected on a surface for the hole's periodic images. Each functional takes the same structure, which r²SCAN+rVV10 in our DFT code relaxed, mostly from a learned potential's proposal. Each element's binding energies are tied to one measured line, so the functionals' agreement on their size shows little, and it's their changes between members that test them. The runs have a frozen core, and on our test molecules r²SCAN's 2p shifts of Al, Si, P and S were on average 6 to 7% larger than all-electron PySCF's, by up to 0.6 eV, and some metals' were off by as large a share or more. A small shift whose initial- and final-state parts nearly cancel can be off by a larger one. A member with unlike atoms of an element gives the sort that its note names. Unless the quantity names an element, that atom can be of another element from one member to the next, as the one that binds comes first. Outside metals each face has its own zero, its vacuum level, so a change of binding energy between faces includes that of their potentials, and spectra wouldn't show it as it stands. Members can differ in their site and coverage, and their own records have the known errors."], "members": [{"member": "CHF3", "note": "1s of C in CHF3, bonded to H and 3 F; its own record has a doubt; its sort is unchecked against measurements. Its energy was slow to settle, probably as electrons drifted into a level that the hole pulls down, so every functional's value may include some or all of that transfer.", "HSE06": 298.18, "PBEsol": 297.65}, {"member": "CF4", "note": "1s of C in CF4, bonded to 4 F; its own record has a doubt; its sort is unchecked against measurements. Its energy was slow to settle, probably as electrons drifted into a level that the hole pulls down, so every functional's value may include some or all of that transfer.", "HSE06": 301.62, "PBEsol": 300.89}]}, {"quantity": "shift from the substrate's own line, of a surface atom that the species has changed, in eV", "methods_and_checks": ["Plane-wave PAW DFT in VASP 6.6.1, as the difference of total energies with and without a core hole, corrected on a surface for the hole's periodic images. Each functional takes the same structure, which r²SCAN+rVV10 in our DFT code relaxed, mostly from a learned potential's proposal. Each element's binding energies are tied to one measured line, so the functionals' agreement on their size shows little, and it's their changes between members that test them. The runs have a frozen core, and on our test molecules r²SCAN's 2p shifts of Al, Si, P and S were on average 6 to 7% larger than all-electron PySCF's, by up to 0.6 eV, and some metals' were off by as large a share or more. A small shift whose initial- and final-state parts nearly cancel can be off by a larger one. A member with unlike atoms of an element gives the sort that its note names. Unless the quantity names an element, that atom can be of another element from one member to the next, as the one that binds comes first. Outside metals each face has its own zero, its vacuum level, so a change of binding energy between faces includes that of their potentials, and spectra wouldn't show it as it stands. Members can differ in their site and coverage, and their own records have the known errors."], "members": [{"member": "CHF3", "note": "4f7/2 of surface Hf bonded to 6 O, and to F of the species; its sort is unchecked against measurements", "r²SCAN": 0.3, "HSE06": 0.33, "PBEsol": 0.29}, {"member": "CF4", "note": "4f7/2 of surface Hf bonded to 6 O, and to F of the species; its sort is unchecked against measurements", "r²SCAN": 0.29, "HSE06": 0.33, "PBEsol": 0.29}], "agreement": {"margin": 0.1, "all methods": {"on_each_member's_sign": {"agree": 2, "disagree": 0}, "on_each_pair's_order": {"agree": 0, "disagree": 0, "too_close_to_tell": 1}}, "HSE06 against r²SCAN": {"on_each_member's_sign": {"agree": 2, "disagree": 0}, "on_each_pair's_order": {"agree": 0, "disagree": 0, "too_close_to_tell": 1}, "mean_difference": 0.035, "mean_absolute_difference_as_percent_of_the_mean_size": 11.9, "mean_absolute_difference_in_changes_between_members_as_percent_of_their_mean_size": null}, "PBEsol against r²SCAN": {"on_each_member's_sign": {"agree": 2, "disagree": 0}, "on_each_pair's_order": {"agree": 0, "disagree": 0, "too_close_to_tell": 1}, "mean_difference": -0.005, "mean_absolute_difference_as_percent_of_the_mean_size": 1.7, "mean_absolute_difference_in_changes_between_members_as_percent_of_their_mean_size": null}}}]}